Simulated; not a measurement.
{"formula": "BaInO3", "space_group": "Pm-3m", "property": "magnetic ground state among collinear orders", "method": {"name": "r²SCAN", "program": "dft", "known_error": "On oxides and halides that come out as metals without a U in our tests, it told rightly whether a magnet has a net moment or is an antiferromagnet in 25 of 44, and gave moments to 32 of 38 that have no magnetic order. Its competing phases and elements may have used one too. Put on one zero, their energies agreed within 0.13 meV per atom in nine of ten, but about one magnetic run in fifty ended in another state."}, "notes": ["The moments are spins alone, and a site's is that within a sphere whose radius is about 0.4 of its atom's shortest bond.", "This is the lowest state found from 12 collinear starts. The list's distances and energies, per O, are from rougher runs with fewer k-points, on the structure relaxed from parallel spins.", "Without a U, r²SCAN can turn an insulating oxide or halide with moments into a metal.", "r²SCAN can give a metal moments that are too large, or that the real one lacks, and can choose the wrong order."], "caution": "Some of these results are doubtful; see the notes after them.", "structure": {"cell": {"a": 4.23}, "sites": [["Ba", "1a", 0, 0, 0], ["In", "1b", 0.5, 0.5, 0.5], ["O", "3c", 0, 0.5, 0.5]], "relaxed_in": "r²SCAN", "starting_structure": "a calculated one from the Materials Project"}, "values": {"magnetic_order": "ferromagnetic", "kind_of_order_is_decided_in_this_method": true, "net_moment_μB_per_formula_unit": 1.0, "magnetisation_T": 0.15, "site_moments_μB": {"In": 0.03, "O": 0.33}, "spin_polarisation_at_fermi_level_percent": -100, "whole_band_gap_of_the_insulating_spin_eV": 3.76, "list_of_orders": [{"order": "parallel spins", "energy_meV_per_magnetic_atom": 0}, {"order": "spins opposed in 1/3 of the O–O pairs at 4.23 Å (0.2 μB on only 2/3 of the O)", "energy_meV_per_magnetic_atom": 19.8}, {"order": "no moments", "energy_meV_per_magnetic_atom": 24}]}, "ground_state": {"method": "r²SCAN", "program": "dft", "energy_above_hull_meV_per_atom": 140}, "notes_on_the_results": {"notes": ["By their coarse meshes of k-points, the list's energies can be several meV off.", "The polarisation is averaged over about 0.1 eV, and is negative since it favours the minority spin.", "The crystal's relaxation began in space group Amm2 with 10 atoms in the primitive cell, and ended within 0.03 Å of the higher symmetry of space group Pm-3m.", "It is a half-metal, with its gap in the majority spin."]}}